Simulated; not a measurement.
{"formula": "C18H26N2O10P2", "space_group": "P-1", "property": "effective masses", "method": {"name": "r²SCAN+rVV10 without spin–orbit coupling or phonons, as the bare bands' conductivity masses, averaged over each edge's carriers at 300 K", "program": "The DFT code and BoltzTraP2 26.3.1"}, "notes": ["A carrier's mass is the harmonic mean over directions.", "The distance to the next band is the least at one k-point, among the states within 0.1 eV of the edge.", "Values are capped at 50 mₑ. A heavier mass is only rough, and the interpolation's noise can make it far too light.", "Coordinates of k are in the reciprocal axes of the conventional cell.", "The remaining notes are on the crystal's structure and ground state.", "In a crystal of molecules, the gap in r²SCAN+rVV10 was typically 35 to 45% narrower than by G₀W₀ in our tests."], "values": {"electron_mass_mₑ": 3.5, "electron_masses_by_direction_mₑ": {"at 15° from [1−10]": 2.3, "at 11° from [101]": 4.5, "at 19° from [11−1]": 5.2}, "electron_density_of_states_mass_mₑ": 3.2, "effective_density_of_conduction_states_at_300_K_per_cm3": 1.4e+20, "conduction_bottom_at": "zone-boundary point k = (0, 0.5, 0)", "distance_to_the_next_conduction_band_eV": 0.36, "hole_mass_mₑ": 8.5, "hole_masses_by_direction_mₑ": {"at 2° from b": 3.1, "at 19° from [10−1]": 38, "at 13° from [101]": "over 50"}, "hole_density_of_states_mass_mₑ": 10, "effective_density_of_valence_states_at_300_K_per_cm3": 8.5e+20, "valence_top_at": "zone-boundary point k = (0.5, −0.5, 0)", "distance_to_the_next_valence_band_eV": 0.0}, "structure": {"cell": {"a": 7.482, "b": 8.622, "c": 8.642, "alpha": 72.52, "beta": 74.46, "gamma": 88.53}, "sites": [["C", "2i", -0.0115, 0.4756, 0.2655], ["C", "2i", 0.0077, 0.3107, 0.3041], ["C", "2i", 0.0974, 0.9736, 0.5067], ["C", "2i", 0.1087, 0.7933, 0.5474], ["C", "2i", 0.2368, 0.7239, 0.4412], ["C", "2i", 0.2508, 0.5574, 0.4852], ["C", "2i", 0.3021, 0.7849, 0.9112], ["C", "2i", 0.39, 0.6512, 0.842], ["C", "2i", 0.4005, 0.9522, 0.8202], ["H", "2i", 0.0708, 0.5618, 0.1513], ["H", "2i", 0.0732, 0.9672, 0.125], ["H", "2i", 0.1109, 0.2639, 0.2176], ["H", "2i", 0.1463, 0.3362, 0.672], ["H", "2i", 0.1276, 0.0124, 0.6072], ["H", "2i", 0.1564, 0.7843, 0.9084], ["H", "2i", 0.202, 0.0344, 0.3896], ["H", "2i", 0.3003, 0.7499, 0.0442], ["H", "2i", 0.3292, 0.7977, 0.3241], ["H", "2i", 0.3485, 0.4964, 0.4085], ["H", "2i", 0.3579, 0.4127, 0.8924], ["H", "2i", 0.4239, 0.9822, 0.6836], ["H", "2i", 0.4636, 0.0468, 0.1559], ["P", "2i", 0.2713, 0.1119, 0.8863], ["O", "2i", 0.1098, 0.1458, 0.806], ["O", "2i", 0.1891, 0.0424, 0.0853], ["O", "2i", 0.3093, 0.5069, 0.9384], ["O", "2i", 0.4021, 0.2567, 0.8468], ["O", "2i", 0.4836, 0.3264, 0.2865], ["N", "2i", 0.1382, 0.4627, 0.63]], "relaxed_in": "r²SCAN+rVV10", "starting_structure": "a measured one from the Crystallography Open Database"}, "ground_state": {"method": "r²SCAN+rVV10", "program": "dft", "energy_above_hull_meV_per_atom": 146, "magnetic_order": "none"}, "notes_on_the_results": {"notes": ["Holes, whose edge lies at the zone-boundary point k = (0.5, −0.5, 0): 3.09 mₑ at 2° from b, 38.1 at 19° from [10−1] and 320 at 13° from [101], with a harmonic mean of 8.50. Their density-of-states mass, with all bands and valleys, is 10.5 mₑ. At the edge's own wavevector, the next band lies 0.06 eV lower. Among the states within 0.1 eV of the edge, that vertical distance falls to zero."], "on_the_method": {"known_error": "We have no test on crystals of molecules or on bands as narrow as its electrons' and holes', whose masses depend strongly on the functional, and whose real carriers often hop as small polarons."}}, "run_times": {"this_property": ["r²SCAN+rVV10 single point with band energies, 5 runs (58 atoms, 18 k-points): from 19 s (bands at 58 k-points) to 55 s (bands at 320 k-points) on 16 vCPUs, summing to 2.3 min.", "BoltzTraP2, band interpolation and Boltzmann transport (58 atoms, 7 bands, 440 irreducible k-points): 4 s on 4 vCPUs (Intel Xeon).", "Together these used 37 vCPU-minutes."]}}